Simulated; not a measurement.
{"formula": "TiV2MoO6", "space_group": "R3", "property": "magnetic ground state among collinear orders", "method": {"name": "r²SCAN+U (U = 1.4 eV on Ti, 1 eV on V and 2.7 eV on Mo)", "program": "our DFT code", "known_error": "On oxides and halides with a U in our tests, it told rightly whether a magnet has a net moment or is an antiferromagnet in 158 of 184, missed measured ordered moments by 0.3 μB on average, and gave an order to 10 of 11 that really have none. Its competing phases and elements may have used one too. Put on one zero, their energies agreed within 0.13 meV per atom in nine of ten, but about one magnetic run in fifty ended in another state."}, "notes": ["The moments are spins alone, and a site's is that within a sphere whose radius is about 0.4 of its atom's shortest bond. That holds only a third to three quarters of a 4d or 5d ion's spin.", "A label such as V1 counts that element's sites, in the structure's order.", "In r²SCAN+U, our DFT code puts Mo₂O₃, of which our lists have no measured sample, 0.2 eV per Mo below a mixture of Mo and MoO₂, with the metal at its fitted energy. VASP, whose U acts on other orbitals, puts it 0.1 eV above. So the energy of a reaction in which trivalent Mo changes its valence is unsure by a few tenths of an eV per Mo, which can bear on the energy above the hull.", "The gap in r²SCAN+U may be too narrow, but a U on Mo or W can also open a gap in a crystal that is really a metal."], "caution": "Some of these results are doubtful; see the notes after them.", "values": {"magnetic_order": "antiferromagnetic", "kind_of_order_is_decided_in_this_method": true, "net_moment_μB_per_formula_unit": 0.0, "site_moments_μB": {"Ti": [0.04, -0.04], "V1": [2.02, -2.02], "V2": [1.54, -1.54], "Mo": [1.62, -1.62]}, "list_of_orders": [{"order": "the ground state's order (spins opposed in all of the Mo–V2 pairs at 2.80 Å, all of the Mo–V1 pairs at 2.96 Å, none of the Mo–V2 pairs at 3.54 Å, all of the V1–V2 pairs at 3.75 Å and none at 3.82 Å)", "energy_meV_per_magnetic_atom": -226}, {"order": "spins opposed in none of the Mo–V2 pairs at 2.80 Å, all of the Mo–V1 pairs at 2.96 Å, none of the Mo–V2 pairs at 3.54 Å, all of the V1–V2 pairs at 3.75 Å and all at 3.82 Å", "energy_meV_per_magnetic_atom": -217}, {"order": "spins opposed in none of the Mo–V2 pairs at 2.80 Å, all of the Mo–V1 pairs at 2.96 Å, all of the Mo–V2 pairs at 3.54 Å, none of the V1–V2 pairs at 3.75 Å and all at 3.82 Å", "energy_meV_per_magnetic_atom": -200}, {"order": "Mo opposed to V (spins opposed in all of the Mo–V2 pairs at 2.80 Å, all of the Mo–V1 pairs at 2.96 Å, all of the Mo–V2 pairs at 3.54 Å, none of the V1–V2 pairs at 3.75 Å and none at 3.82 Å)", "energy_meV_per_magnetic_atom": -132}, {"order": "parallel spins", "energy_meV_per_magnetic_atom": 0}]}, "structure": {"cell": {"a": 5.093, "c": 14.347}, "sites": [["Ti", "3a", 0, 0, 0], ["V", "3a", 0, 0, 0.1951], ["V", "3a", 0, 0, 0.6988], ["Mo", "3a", 0, 0, 0.5029], ["O", "9b", -0.0076, 0.6917, 0.095], ["O", "9b", 0.0157, 0.3219, 0.6038]], "relaxed_in": "r²SCAN+U (U = 1.4 eV on Ti, 1 eV on V and 2.7 eV on Mo)", "starting_structure": "a calculated one from the Alexandria database"}, "ground_state": {"method": "r²SCAN+U", "program": "our DFT code", "energy_above_hull_meV_per_atom": 12}, "notes_on_the_results": {"notes": ["By their coarse meshes of k-points, the list's energies can be several meV off.", "The lowest calculated mixture of competing phases rests on the fitted energy of Mo, with which that metal's compounds are usually off by 0.1 eV for each of its atoms, and seldom by over 0.3. Alloys and other metal-rich compounds of Mo are left out in r²SCAN+U, and one of them might lower the mixture.", "Spins are opposed in all of the Mo–V2 pairs at 2.81 Å and in all of the Mo–V1 pairs at 2.96 Å.", "This is the lowest state found from 25 collinear starts. The list's distances and energies, per V or Mo atom, are from rougher runs with fewer k-points, on one structure close to the final one. With the two compared states relaxed and with the full k-points, this state lies 205 meV per V or Mo atom below parallel spins. The list leaves out further states, from −2.5 up. In the list, the state at −132 is a metal.", "The electrons with a U may settle in several states, and this is the lowest that a search found in this cell."]}}